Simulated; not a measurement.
{"step": "cod* → cyclo[CCH2CH2CHCHCH2CH2CH]* + H*", "abbreviations": {"cod": "1,5-cyclooctadiene, C8H12"}, "face": "Rh(211)", "about": "Part of a network of reactions for the thermal atomic layer deposition of Rh on itself. The slab was cut from the crystal at rev-vdW-DF2's lattice (a = 3.811 Å), and is 8.4 Å thick, with its lowest 50% of atoms held. It has (111) terraces three atoms wide, between (100) steps. In rev-vdW-DF2's tests of this slab with Cl, CO and an adatom, a finer k-mesh than the energies' moved an energy of adsorption by up to 0.02 eV (1.3%), a wider cell (where the site was the same) by 0.006 eV (0.4%), and more held layers by 0.03 eV (1.7%), where the percentages are of those energies' mean size. The clean slab has no moment in rev-vdW-DF2, but r²SCAN+rVV10 has a magnetic state that is 2 meV an atom lower, which isn't used.", "method": "Plane-wave PAW DFT in our DFT code. rev-vdW-DF2 made the structures and vibrations, from starts that learned potentials proposed, and r²SCAN+rVV10, optB88-vdW and RPBE are single points on those structures. optB88-vdW is close kin to rev-vdW-DF2, so their agreement shows little, and RPBE has no dispersion, so it binds large fragments too weakly. A star marks what is adsorbed. Each fragment is alone in its cell on a clean face, where a film that grows is crowded and rough. Energies are electronic, with no zero-point energy unless they say so. The slab is Rh72, with its lowest 36 atoms held, in a cell of 1.07 nm² by 25 Å, with a dipole correction. Its k-mesh is 2×2 shifted for structures and 3×3 for energies, which are extrapolated from a Gaussian smearing of 0.2 eV. Each energy had a search for lower electronic states. rev-vdW-DF2's also tested for a magnet, and the other methods have spin only where it found one. Wavenumbers are with the slab held still, so by the reduced mass the stretch of a bond to one of its atoms is too low, by up to about half where that atom is much the lighter. Reactants and products are each at their lowest found, and apart, from runs that aren't among those timed here. Free molecules and solids were relaxed in rev-vdW-DF2 too, in cells and meshes of their own, and each method has one cutoff for them and the slab. Atoms count as bonded within 1.22 times the sum of their covalent radii plus 0.1 Å, and hollows of different stacking aren't told apart.", "search": "The learned potential PET-MAD began 18 scans and 40 guesses with the bonds half made, and refined the lowest, which it also tried at 24 other places. Another learned potential climbed from 32 copies of the lowest tops. DFT tried 4 of the lowest paths, and a lower one may exist. Moves between sites and conformers are taken to be faster than the step. One calculator jumped between all these structures, which is the likely cause of any warning on its trajectory's energy.", "known_errors": ["Against 15 barriers of small molecules on Ru, Rh, Ir and NiAl, derived from measurements (three are those of functionals that match molecular beams, one of them RPBE), the mean absolute error was 0.41 eV (46% of the mean size) in rev-vdW-DF2, 0.50 (55%) in r²SCAN+rVV10, 0.35 (39%) in optB88-vdW and 0.16 (18%) in RPBE. On average rev-vdW-DF2 put the 7 from the gas 0.56 eV (77%) too low, the 5 splittings on the surface 0.29 eV (31%) too low and the 3 recombinations 0.28 eV (22%) too high. In rev-vdW-DF2, 29 differences between them of over 0.2 eV (0.87 on average) were 58% off, and 86% had the right sign. So rev-vdW-DF2 missed our pass mark (0.2 eV and 25%, with differences under 50% off and 85% right in sign). RPBE met it. Trends between faces are barely tested. No measured case had a halogen, a precursor or a large ligand, or was on Mo or a silicide.", "A random 162 steps were searched again on PET-MAD alone, about three times as hard and from another seed. In rev-vdW-DF2 its top was over 0.1 eV lower (about 14% of a typical barrier) in 24, and that much higher in 11. Only 10 of the lower ones were converged saddles that lead to the products, and those were at most 0.5 eV lower.", "As a test of the program alone, VASP made r²SCAN+rVV10 single points on the same structures for 1099 steps of smaller fragments without spin. Its barriers differed from our DFT code's by a mean 0.004 eV (0.6% of their mean size), and by at most 0.03."], "outcome": "The top is a saddle that was converged on DFT's forces, with a negative curvature along its mode. DFT relaxations from its two sides gave the structures before and after it. Those could stop at 0.05 eV/Å, so either may be a shelf and no true minimum.", "top_above_the_reactants_eV": {"rev-vdW-DF2": 0.4, "r²SCAN+rVV10": 0.39, "optB88-vdW": 0.56, "RPBE": 0.67, "range": "0.28 eV, 55% of their mean size (0.17 eV without RPBE)"}, "top_above_the_free_molecule_eV": {"rev-vdW-DF2": -2.32, "r²SCAN+rVV10": -2.77, "optB88-vdW": -2.13, "RPBE": -0.28, "range": "2.49 eV, 133% of their mean size (0.64 eV without RPBE)", "signs": "agree"}, "reaction_energy_eV": {"rev-vdW-DF2": -0.22, "r²SCAN+rVV10": -0.31, "optB88-vdW": -0.05, "RPBE": 0.02, "range": "0.33 eV, 220% of their mean size (0.26 eV without RPBE)", "signs": "too near zero to tell"}, "rates": {"about": "By transition-state theory, at kT/h over the highest in free energy of the top and the two sides, with no tunnelling, diffusion or count of equivalent paths. Where two fragments meet, a constant is per site, and is to be multiplied by both coverages. The adsorbate's atoms vibrate harmonically on a rigid slab, with imaginary modes and those under 50 cm⁻¹ raised to that, which understates the entropy of what is loosely bound.", "°C": [200, 300, 400], "forward": {"rev-vdW-DF2_zero_point_change_to_the_top_eV": -0.17, "rev-vdW-DF2_prefactor_over_the_top_at_300_°C_per_s": "1.7e+12", "log10_rate_constant_per_s": {"rev-vdW-DF2": [9.7, 10.2, 10.6], "r²SCAN+rVV10": [9.8, 10.3, 10.6], "optB88-vdW": [8.0, 8.8, 9.4], "RPBE": [6.9, 7.8, 8.5], "range": [2.9, 2.5, 2.1], "range_without_RPBE": [1.8, 1.5, 1.2]}}, "backward": {"rev-vdW-DF2_zero_point_change_to_the_top_eV": 0.02, "rev-vdW-DF2_prefactor_over_the_top_at_300_°C_per_s": "3.4e+12", "log10_rate_constant_per_s": {"rev-vdW-DF2": [5.7, 6.9, 7.8], "r²SCAN+rVV10": [4.8, 6.2, 7.2], "optB88-vdW": [5.7, 6.9, 7.8], "RPBE": [5.3, 6.6, 7.5], "range": [0.9, 0.7, 0.6], "range_without_RPBE": [0.9, 0.7, 0.6]}}, "from_the_gas": {"about": "Of an ideal gas that is trapped at every collision, and then either leaves or takes this step, on 15 sites a nm².", "collisions_per_site_and_s_at_10_Pa": [7800.0, 7100.0, 6500.0], "log10_chance_per_collision": {"rev-vdW-DF2": [0.0, 0.0, 0.0], "r²SCAN+rVV10": [0.0, 0.0, 0.0], "optB88-vdW": [0.0, 0.0, 0.0], "RPBE": [-1.5, -2.2, -2.7], "range": [1.5, 2.2, 2.7], "range_without_RPBE": [0.0, 0.0, 0.0]}}}, "in_rev-vdW-DF2": {"apart": {"cod*": "C to 1 Rh (×4)", "cyclo[CCH2CH2CHCHCH2CH2CH]*": "C to 2 Rh (×3); H to 1 Rh (×2); C to 1 Rh", "H*": "H to 2 Rh"}, "along_the_path": {"before": {"eV_against_the_top_on_the_structures_mesh": -0.25, "parting_C1–H2_Å": 1.15, "bonded": "C to 2 Rh (×2); H to 1 Rh (×2); C to 1 Rh (×2)"}, "top": {"eV_against_the_top_on_the_structures_mesh": 0.0, "parting_C1–H2_Å": 1.57, "bonded": "C to 2 Rh (×2); H to 1 Rh (×2); C to 1 Rh (×2)"}, "after": {"eV_against_the_top_on_the_structures_mesh": -0.52, "parting_C1–H2_Å": 2.88, "bonded": "C to 2 Rh (×2); H to 3 Rh; C to 1 Rh (×2); H to 1 Rh"}}, "at_the_top": {"bonds_to_the_slab_Å": {"C1–Rh(s)": [2.1, 2.12], "H2–Rh(s)": [1.62], "C3–Rh(s)": [2.1], "C11–Rh(s)": [2.14], "C13–Rh(s)": [2.2, 2.45], "H14–Rh(s)": [2.0]}, "own_bonds_Å": {"C1–C3": 1.47, "C3–C5": 1.52, "C5–C8": 1.54, "C8–C11": 1.51, "C11–C13": 1.43, "C13–C15": 1.52, "C1–C18": 1.53, "C15–C18": 1.54}, "bader_charge_e": -0.21, "bader_charges_e": {"C1": -0.18, "C3": -0.09, "C5": 0.05, "C8": 0.05, "C11": -0.08, "C13": -0.14, "C15": 0.06, "C18": 0.04}, "work_function_eV": {"clean": 5.15, "with_it": 4.19}, "d_band_centre_of_the_bonded_atoms_when_clean_eV": -1.66, "largest_move_of_a_slab_atom_Å": 0.14, "wavenumbers_cm-1": "739i 86 102 131 176 201 234 258 285 313 382 433 454 505 525 607 641 647 756 769 794 828 842 871 899 959 965 984 1014 1045 1076 1104 1124 1169 1178 1195 1200 1256 1277 1287 1305 1314 1333 1393 1401 1415 1422 1445 1901 2559 2841 2877 2887 2893 2902 2928 2939 2966 2980 2985", "structure_Å": "C1 0.00 0.00 1.34; H2 -1.31 -0.74 0.87; C3 -0.49 1.28 1.87; H4 -1.57 1.27 2.11; C5 0.30 1.94 2.99; H6 0.31 1.25 3.86; H7 -0.24 2.83 3.33; C8 1.74 2.37 2.65; H9 1.69 3.32 2.09; H10 2.27 2.60 3.59; C11 2.61 1.45 1.83; H12 3.51 1.96 1.46; C13 2.74 0.02 1.94; H14 3.81 -0.33 1.85; C15 1.87 -0.82 2.86; H16 1.77 -0.31 3.83; H17 2.38 -1.78 3.06; C18 0.49 -1.13 2.25; H19 -0.26 -1.33 3.03; H20 0.57 -2.05 1.64; Rh(s) -0.81 -0.26 -0.59; Rh(s) 1.64 0.60 0.12; Rh(s) -0.48 2.34 0.05; Rh(s) 3.76 -1.12 0.03"}}, "notes": ["No barrier was sought between the gas and its adsorbed state."], "run_times": ["a search for a fragment's poses with the learned potential PET-MAD (92 atoms): 502 s on 16 vCPUs (AMD EPYC).", "a search for a step's saddles with the learned potential PET-MAD (92 atoms): 1,417 s on 16 vCPUs (AMD EPYC).", "rev-vdW-DF2 search for a saddle and its ends in our DFT code, with the learned potential PET-MAD choosing the steps, 2 runs (92 atoms): 392 to 1,087 s each on 16 vCPUs (AMD EPYC, Intel Xeon).", "rev-vdW-DF2 relaxation of a slab in our DFT code (72 atoms): 34 s on 16 vCPUs (AMD EPYC).", "rev-vdW-DF2 single point on a slab in our DFT code, with a search for lower electronic states, 3 runs (72 to 92 atoms): 25 to 996 s each on 16 vCPUs (AMD EPYC, Intel Xeon).", "r²SCAN+rVV10 single point on a slab in our DFT code, with a search for lower electronic states, 2 runs (72 to 92 atoms): 122 to 435 s each on 16 vCPUs (AMD EPYC, Intel Xeon).", "optB88-vdW single point on a slab in our DFT code, with a search for lower electronic states, 2 runs (72 to 92 atoms): 38 to 70 s each on 16 vCPUs (AMD EPYC).", "RPBE single point on a slab in our DFT code, with a search for lower electronic states, 2 runs (72 to 92 atoms): 29 to 48 s each on 16 vCPUs (AMD EPYC).", "searches for saddles and their ends with a learned potential, and not DFT (92 atoms): 25 s on one shared H100.", "rev-vdW-DF2 force constants of an adsorbate by finite differences in our DFT code, 4 runs (92 atoms): 504 to 2,102 s each on 16 vCPUs (AMD EPYC, Intel Xeon)."]}